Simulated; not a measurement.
{"material": "V₃Ge on BP(110)", "family": "metallic compounds on III–V and II–VI semiconductors", "design": {"semiconductor": "BP", "face": "(110)", "contact": "V3Ge"}, "name": "V₃Ge on BP(110)", "semiconductor": "BP", "semiconductor_face": "(110)", "contact": "V3Ge", "contact_structure": "relaxed from COD 1538974", "contact_space_group": "Pm-3n", "spin": "none, so any magnetic order is left out", "terminating_element": null, "segregated_element": null, "method": "Periodic cells of alternating semiconductor and contact, each with two interfaces and its own orientation of the contact, which takes the strain. The learned potential PET-MAD chose each cell's endings and arrangement. Our DFT code then relaxed all but the semiconductor's middle in r²SCAN (PAW, 480 eV). A barrier joins r²SCAN's Fermi level to the bulk's HSE06 band edges through the electrostatic potential in that middle, with spin–orbit coupling in the valence edge. It and the interface energy are means of the cell's two interfaces. The interface energy is against the bulk semiconductor and the strained contact, whose strain energy is the learned potential's, at the chemical potentials given, which are in the middle of any range that is left free, and against the pure element for any added atoms. That with no reservoir has each cell at the potentials that favour it least, of those that the two crystals allow. A relaxation has settled once its forces are under 0.12 eV/Å and the next step promises under 0.03 eV, or once they are under 0.35 eV/Å and two steps have gained under 0.03 eV.", "check_against_measurements": {"summary": "This method failed its comparison with measurements on such contacts. Against 47 published barriers of cleanly laid contacts on III–V crystals, nearly all pure metals and two on an antimony-covered face, it was 0.30 eV off (root mean square), and 0.19 eV too low on average. The difference between two contacts on one crystal was 0.22 eV off, which is worse than the 0.17 eV of predicting none, though the difference between two semiconductors under one metal did beat that. These compounds, the ordered alloys and interface energies are unchecked. So these values are this method's, and aren't known to be a real contact's.", "properties": {}}, "notes": ["every interface is clean and at 0 K; the search lets the outer 3 to 4 Å of each crystal mix, which for a reactive metal can take up most or all of the contact, as that may be only 11 Å thick", "the search is short and can miss the lowest arrangement, and the barriers have no image lowering or band bending", "the k-mesh is shifted to leave out the zone's centre, so states at a band's very edge aren't sampled; a negative barrier means that the Fermi level lies in the band, and its size is rough", "VASP supplied the band edges' small steps from the k-mesh to the true extrema, and the spin–orbit shift"], "caution": "Some of these results are doubtful; see the notes after them.", "electron_barrier_eV": 1.29, "hole_barrier_eV": 0.66, "hse06_band_gap_eV": 1.95, "interface_energy_J_per_m2": 1.21, "interface_energy_with_no_reservoir_J_per_m2": 1.73, "values_are": "means over the cells", "cells_without_a_result": 0, "barrier_standard_error_eV": 0.14, "barrier_standard_error_is": "from the 0.14 eV by which such a contact's cells usually scatter", "chemical_potentials_against_the_elements_eV": {"B": -0.48, "P": -0.48, "V": -0.26, "Ge": -0.77}, "cells": [{"contact_face": "(110)", "contact_strains_percent": [-4.3, -4.3], "area_angstrom2": 58.1, "formula": "B50Ge12P52V47", "electron_barrier_eV": 1.29, "hole_barrier_eV": 0.66, "interface_energy_J_per_m2": 1.21, "k_mesh": [4, 4, 1], "largest_force_eV_per_angstrom": 0.056, "relaxation_settled": true, "thickest_mixed_layer_angstrom": 1.6, "contact_atoms": 59, "contact_atoms_over_3.6_angstrom_from_the_semiconductors": 31, "structure_from_the_learned_potential": {"lattice_angstrom": [[6.409, 4.532, 0.0], [-6.409, 4.532, 0.0], [-0.54, -0.396, 33.376]], "species": ["Ge", "Ge", "Ge", "Ge", "V", "V", "V", "V", "V", "V", "V", "V", "V", "V", "B", "V", "P", "V", "P", "P", "B", "B", "P", "P", "P", "B", "B", "P", "B", "B", "P", "B", "P", "B", "P", "B", "P", "B", "P", "B", "P", "B", "P", "B", "P", "B", "P", "B", "P", "B", "P", "B", "P", "B", "P", "B", "P", "B", "P", "B", "P", "B", "P", "B", "P", "B", "P", "B", "P", "B", "P", "B", "P", "B", "P", "B", "P", "B", "P", "B", "P", "B", "P", "B", "P", "B", "P", "B", "P", "B", "P", "B", "P", "B", "P", "P", "B", "B", "B", "P", "P", "B", "P", "B", "P", "P", "P", "B", "B", "P", "B", "B", "P", "V", "P", "P", "P", "V", "V", "B", "V", "B", "V", "V", "V", "V", "V", "V", "V", "Ge", "Ge", "Ge", "Ge", "V", "V", "V", "V", "V", "V", "V", "V", "V", "V", "V", "V", "Ge", "Ge", "Ge", "Ge", "V", "V", "V", "V", "V", "V", "V", "V", "V", "V", "V", "V"], "cartesian_positions_angstrom": [[0.041, 1.915, -12.48], [3.289, 4.21, -12.498], [-3.131, 4.197, -12.472], [0.033, 6.421, -12.444], [2.401, 1.963, -11.654], [2.405, 6.461, -11.616], [-5.581, 4.178, -11.606], [0.934, 4.18, -11.512], [-1.531, 7.593, -10.805], [-1.457, 3.055, -10.749], [4.842, 5.329, -10.743], [-1.522, 5.271, -10.646], [-4.074, 4.221, -10.006], [0.822, 6.394, -9.711], [3.156, 6.61, -9.687], [0.81, 1.851, -9.591], [-3.234, 6.584, -9.505], [2.717, 4.409, -9.445], [-0.017, 8.552, -9.176], [0.252, 4.091, -9.146], [-1.422, 6.561, -8.842], [-1.757, 1.836, -8.814], [-2.453, 3.594, -8.665], [1.586, 5.712, -7.286], [1.56, 1.142, -7.259], [-0.022, 0.006, -7.205], [0.012, 4.587, -7.176], [-1.555, 5.742, -7.124], [3.145, 4.538, -7.17], [-3.157, 4.591, -7.124], [4.77, 5.575, -7.112], [1.616, 6.821, -5.619], [0.005, 3.381, -5.639], [-1.6, 6.848, -5.558], [-3.193, 3.398, -5.589], [-1.599, 2.269, -5.589], [3.174, 3.397, -5.627], [1.597, 2.249, -5.619], [0.011, 7.927, -5.627], [-3.205, 4.532, -4.006], [1.602, 5.665, -4.006], [0.0, 0.0, -4.006], [-1.602, 5.665, -4.006], [0.0, 4.532, -4.006], [-1.602, 1.133, -4.006], [3.205, 4.532, -4.006], [1.602, 1.133, -4.006], [-1.602, 6.798, -2.403], [-3.205, 3.399, -2.403], [1.602, 2.266, -2.403], [0.0, 7.931, -2.403], [1.602, 6.798, -2.403], [0.0, 3.399, -2.403], [-1.602, 2.266, -2.403], [3.205, 3.399, -2.403], [-6.409, 4.532, -0.801], [-1.602, 5.665, -0.801], [3.205, 4.532, -0.801], [1.602, 1.133, -0.801], [-3.205, 4.532, -0.801], [1.602, 5.665, -0.801], [0.0, 4.532, -0.801], [-1.602, 1.133, -0.801], [1.602, 2.266, 0.801], [0.0, 7.931, 0.801], [-1.602, 2.266, 0.801], [3.205, 3.399, 0.801], [-1.602, 6.798, 0.801], [-3.205, 3.399, 0.801], [1.602, 6.798, 0.801], [0.0, 3.399, 0.801], [3.205, 4.532, 2.403], [1.602, 1.133, 2.403], [0.0, 4.532, 2.403], [-1.602, 1.133, 2.403], [0.0, 0.0, 2.403], [-1.602, 5.665, 2.403], [-3.205, 4.532, 2.403], [1.602, 5.665, 2.403], [-1.602, 2.266, 4.006], [3.205, 3.399, 4.006], [1.602, 6.798, 4.006], [0.0, 3.399, 4.006], [1.602, 2.266, 4.006], [0.0, 7.931, 4.006], [-1.602, 6.798, 4.006], [-3.205, 3.399, 4.006], [0.002, 4.534, 5.615], [-1.608, 1.144, 5.621], [-3.206, 4.522, 5.645], [1.608, 5.67, 5.618], [3.203, 4.533, 5.593], [1.598, 1.122, 5.598], [-0.004, 0.0, 5.611], [-1.604, 5.655, 5.601], [3.202, 3.356, 7.165], [-1.588, 6.799, 7.179], [1.578, 2.266, 7.177], [1.614, 6.803, 7.23], [0.002, 7.907, 7.201], [-0.005, 3.404, 7.225], [-1.615, 2.293, 7.235], [-3.215, 3.408, 7.311], [3.201, 4.546, 8.627], [1.547, 1.124, 8.752], [-1.58, 5.707, 8.779], [1.615, 5.661, 8.824], [0.002, 4.566, 8.798], [6.387, 4.499, 8.773], [4.816, 5.644, 8.806], [-3.199, 4.638, 8.894], [1.376, 2.068, 10.388], [3.205, 2.862, 10.714], [3.173, 5.29, 10.585], [-0.018, 3.717, 10.592], [-0.094, 8.198, 10.586], [-3.236, 4.346, 10.947], [-1.159, 6.121, 11.112], [-0.886, 1.562, 11.158], [-2.765, 2.598, 11.441], [1.469, 7.106, 11.975], [3.03, 3.983, 12.22], [-5.212, 4.912, 12.249], [1.239, 2.712, 12.373], [1.126, 5.002, 12.401], [-1.382, 3.778, 12.637], [-2.884, 6.107, 12.855], [5.13, 3.822, 12.712], [3.594, 5.927, 13.138], [-0.561, 6.101, 13.853], [-0.452, 1.543, 13.881], [-3.672, 3.774, 13.97], [2.696, 3.772, 14.22], [1.932, 1.492, 14.82], [1.867, 6.086, 14.853], [0.276, 8.322, 14.77], [0.201, 3.831, 14.803], [4.374, 4.949, 15.707], [-2.098, 4.936, 15.642], [-2.041, 7.161, 15.706], [-2.073, 2.655, 15.64], [0.291, 1.538, 16.47], [0.279, 6.05, 16.472], [-4.499, 3.796, 16.478], [1.86, 3.798, 16.574], [-0.466, 8.327, 17.412], [-0.523, 3.795, 17.426], [2.719, 6.064, 17.403], [-3.695, 6.058, 17.409], [-1.259, 1.525, 18.328], [-1.269, 6.064, 18.341], [3.519, 3.794, 18.308], [-2.91, 3.793, 18.337], [1.109, 4.931, 19.169], [-5.294, 4.928, 19.152], [1.116, 2.673, 19.165], [1.112, 7.187, 19.154], [3.515, 6.07, 19.978], [-2.897, 6.057, 19.986], [5.156, 3.779, 19.977], [-1.242, 3.785, 20.036]]}, "structure_relaxed_in_r2scan": {"lattice_angstrom": [[6.409, 4.532, 0.0], [-6.409, 4.532, 0.0], [-0.532, -0.349, 33.327]], "species": ["Ge", "Ge", "Ge", "Ge", "V", "V", "V", "V", "V", "V", "V", "V", "V", "V", "B", "V", "P", "V", "P", "P", "B", "B", "P", "P", "P", "B", "B", "P", "B", "B", "P", "B", "P", "B", "P", "B", "P", "B", "P", "B", "P", "B", "P", "B", "P", "B", "P", "B", "P", "B", "P", "B", "P", "B", "P", "B", "P", "B", "P", "B", "P", "B", "P", "B", "P", "B", "P", "B", "P", "B", "P", "B", "P", "B", "P", "B", "P", "B", "P", "B", "P", "B", "P", "B", "P", "B", "P", "B", "P", "B", "P", "B", "P", "B", "P", "P", "B", "B", "B", "P", "P", "B", "P", "B", "P", "P", "P", "B", "B", "P", "B", "B", "P", "V", "P", "P", "P", "V", "V", "B", "V", "B", "V", "V", "V", "V", "V", "V", "V", "Ge", "Ge", "Ge", "Ge", "V", "V", "V", "V", "V", "V", "V", "V", "V", "V", "V", "V", "Ge", "Ge", "Ge", "Ge", "V", "V", "V", "V", "V", "V", "V", "V", "V", "V", "V", "V"], "cartesian_positions_angstrom": [[0.012, 1.946, -12.514], [3.241, 4.228, -12.504], [-3.15, 4.221, -12.487], [-0.005, 6.45, -12.471], [2.369, 1.969, -11.643], [2.369, 6.502, -11.624], [-5.605, 4.208, -11.646], [0.88, 4.227, -11.502], [-1.528, 7.651, -10.779], [-1.456, 3.074, -10.733], [4.778, 5.359, -10.74], [-1.577, 5.3, -10.655], [-4.084, 4.245, -10.039], [0.774, 6.448, -9.751], [3.123, 6.642, -9.696], [0.793, 1.891, -9.599], [-3.246, 6.655, -9.504], [2.702, 4.466, -9.403], [0.011, 8.633, -9.182], [0.208, 4.123, -9.15], [-1.435, 6.528, -8.842], [-1.798, 1.831, -8.817], [-2.512, 3.583, -8.645], [1.565, 5.707, -7.29], [1.545, 1.152, -7.258], [-0.027, 0.003, -7.192], [0.0, 4.574, -7.164], [-1.556, 5.738, -7.109], [3.15, 4.558, -7.154], [-3.168, 4.605, -7.113], [4.774, 5.594, -7.105], [1.618, 6.822, -5.62], [0.003, 3.378, -5.627], [-1.603, 6.848, -5.554], [-3.196, 3.405, -5.587], [-1.603, 2.275, -5.582], [3.169, 3.394, -5.625], [1.596, 2.25, -5.615], [0.009, 7.924, -5.619], [-3.205, 4.532, -4.006], [1.602, 5.665, -4.006], [0.0, 0.0, -4.006], [-1.602, 5.665, -4.006], [0.0, 4.532, -4.006], [-1.602, 1.133, -4.006], [3.205, 4.532, -4.006], [1.602, 1.133, -4.006], [-1.602, 6.798, -2.403], [-3.205, 3.399, -2.403], [1.602, 2.266, -2.403], [0.0, 7.931, -2.403], [1.602, 6.798, -2.403], [0.0, 3.399, -2.403], [-1.602, 2.266, -2.403], [3.205, 3.399, -2.403], [-6.409, 4.532, -0.801], [-1.602, 5.665, -0.801], [3.205, 4.532, -0.801], [1.602, 1.133, -0.801], [-3.205, 4.532, -0.801], [1.602, 5.665, -0.801], [0.0, 4.532, -0.801], [-1.602, 1.133, -0.801], [1.602, 2.266, 0.801], [0.0, 7.931, 0.801], [-1.602, 2.266, 0.801], [3.205, 3.399, 0.801], [-1.602, 6.798, 0.801], [-3.205, 3.399, 0.801], [1.602, 6.798, 0.801], [0.0, 3.399, 0.801], [3.205, 4.532, 2.403], [1.602, 1.133, 2.403], [0.0, 4.532, 2.403], [-1.602, 1.133, 2.403], [0.0, 0.0, 2.403], [-1.602, 5.665, 2.403], [-3.205, 4.532, 2.403], [1.602, 5.665, 2.403], [-1.602, 2.266, 4.006], [3.205, 3.399, 4.006], [1.602, 6.798, 4.006], [0.0, 3.399, 4.006], [1.602, 2.266, 4.006], [0.0, 7.931, 4.006], [-1.602, 6.798, 4.006], [-3.205, 3.399, 4.006], [0.001, 4.54, 5.608], [-1.607, 1.145, 5.62], [-3.206, 4.529, 5.637], [1.609, 5.668, 5.612], [3.204, 4.539, 5.592], [1.6, 1.127, 5.599], [-0.0, 0.003, 5.604], [-1.605, 5.659, 5.601], [3.203, 3.376, 7.171], [-1.593, 6.806, 7.172], [1.58, 2.281, 7.172], [1.622, 6.798, 7.218], [0.003, 7.899, 7.185], [-0.003, 3.409, 7.214], [-1.614, 2.298, 7.224], [-3.214, 3.418, 7.299], [3.218, 4.518, 8.684], [1.534, 1.134, 8.739], [-1.581, 5.715, 8.771], [1.606, 5.693, 8.835], [0.006, 4.576, 8.782], [6.383, 4.499, 8.736], [4.844, 5.678, 8.798], [-3.206, 4.653, 8.88], [1.345, 2.074, 10.385], [3.16, 2.912, 10.652], [3.19, 5.341, 10.59], [-0.059, 3.807, 10.597], [-0.193, 8.286, 10.571], [-3.286, 4.404, 10.922], [-1.188, 6.186, 11.109], [-0.962, 1.654, 11.141], [-2.823, 2.672, 11.448], [1.375, 7.212, 12.002], [3.013, 4.038, 12.162], [-5.289, 4.955, 12.213], [1.204, 2.795, 12.33], [1.1, 5.062, 12.431], [-1.453, 3.858, 12.611], [-2.892, 6.211, 12.837], [5.103, 3.919, 12.763], [3.566, 6.017, 13.146], [-0.575, 6.177, 13.87], [-0.462, 1.625, 13.884], [-3.717, 3.857, 13.978], [2.682, 3.837, 14.178], [1.901, 1.572, 14.792], [1.862, 6.14, 14.82], [0.249, 8.415, 14.784], [0.203, 3.901, 14.791], [4.335, 5.026, 15.672], [-2.112, 4.994, 15.652], [-2.064, 7.25, 15.653], [-2.094, 2.743, 15.613], [0.293, 1.612, 16.47], [0.267, 6.134, 16.471], [-4.513, 3.876, 16.463], [1.862, 3.876, 16.536], [-0.496, 8.404, 17.391], [-0.527, 3.865, 17.403], [2.697, 6.145, 17.384], [-3.707, 6.142, 17.38], [-1.296, 1.598, 18.273], [-1.295, 6.131, 18.267], [3.495, 3.884, 18.276], [-2.931, 3.88, 18.288], [1.079, 5.014, 19.139], [-5.305, 5.004, 19.114], [1.102, 2.744, 19.122], [1.096, 7.262, 19.129], [3.496, 6.144, 19.952], [-2.922, 6.142, 19.96], [5.116, 3.84, 19.953], [-1.26, 3.852, 19.997]]}}], "notes_on_the_results": {"notes": ["in its cell the two crystals have mixed, so the interface isn't abrupt: the barrier there is that of the mixed layer found, and not of the contact's own crystal and face, and the interface energy includes the heat of that reaction, as far as this thin cell and short search let it go", "the search could add or remove atoms at the chemical potentials given, as if from a reservoir, and the interface energy includes what that gained; had the two crystals been their only source, with pure elements left over, the same cells would give 1.73 J/m², or less if those elements reacted in turn"]}, "run_times": ["structure search with the learned potential PET-MAD (161 atoms): 958 s on 16 vCPUs (AMD EPYC).", "r²SCAN relaxation in our DFT code (161 atoms): 210 s on 16 vCPUs (AMD EPYC).", "r²SCAN single point in our DFT code (161 atoms): 731 s on 16 vCPUs (AMD EPYC)."]}